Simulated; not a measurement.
{"formula": "BN", "space_group": "F-43m", "property": "pair of antisites", "of": {"defect": "B and N on each other's sites", "charge": 0}, "method": {"name": "r²SCAN supercell, relaxed in a fixed cell", "program": "dft", "known_error": "It wasn't checked against measurement; in seven tests a larger cell changed it by up to 0.34 eV, and may change it by more where the two atoms aren't neighbours or leave their sites."}, "notes": ["Two nearby atoms of unlike elements, from among B and N, were exchanged in a supercell of 128 atoms that repeats every 10.2 Å, and all atoms were relaxed in the fixed cell.", "Only the neutral defect was calculated, though in a crystal with a gap a charged one may cost less.", "The remaining notes are on the crystal's structure and ground state.", "The measured crystal that matches it was made under high pressure, and may be only metastable at normal pressure.", "A real form can lie above another if it is made at high pressure or temperature. DFT can also misrank two forms, as r²SCAN puts rutile above anatase, and hcp Co above bcc.", "The gap in r²SCAN is typically 20 to 30% too narrow, by our tests."], "caution": "Some of these results are doubtful; see the notes after them.", "structure": {"cell": {"a": 3.61}, "sites": [["B", "4a", 0, 0, 0], ["N", "4c", 0.25, 0.25, 0.25]], "relaxed_in": "r²SCAN", "starting_structure": "a measured one from the Crystallography Open Database"}, "values": {"energy_to_exchange_two_nearby_atoms_eV": 11.6}, "ground_state": {"method": "r²SCAN", "program": "dft", "energy_above_hull_meV_per_atom": 59, "magnetic_order": "none"}, "notes_on_the_results": {"notes": ["The pair is B–N (1.56 Å), whose exchange takes 11.60 eV.", "The mean distance to the atoms that were nearest to each site goes from 1.56 to 1.54 Å with N on B's site and from 1.56 to 1.58 Å with B on N's site.", "The crystal's gap in r²SCAN is 5.00 eV, and the swap leaves 4.0 electrons in it, about 1.4 eV above the valence band, and 2.0 empty states in it, about 4.2 eV above the valence band.", "A learned potential (PET-OMat) gave DFT its first guess, and found no other low minimum by pushing the atoms around this pair, leaving aside any in which it goes back. The relaxation kept any symmetry that the pair has, which may be all that stops its atoms from going back.", "The remaining notes are on the crystal's structure and ground state.", "The crystal lies 59 meV per atom above another structure of this formula, a measured one (COD 9008997) in space group P6_3/mmc, whose strongest bonds, judged by their lengths, form layers."]}, "run_times": {"this_property": ["The learned potential PET-OMat, relaxations of a supercell with an antisite pair (128 atoms, 1 defect position): 73 s on 16 vCPUs (AMD EPYC).", "r²SCAN relaxation in a fixed cell, 2 runs (128 atoms, 2×2×2 k-mesh): 31 s (4 steps) and 50 s (7 steps) on 16 vCPUs (AMD EPYC).", "r²SCAN single point, 3 runs (128 atoms): from 26 s to 78 s (both of those: 2×2×2 k-mesh, spin-polarised) on 16 vCPUs (AMD EPYC), summing to 2.4 min.", "r²SCAN single point, 2 runs (2 atoms): 1 s (12×12×12 k-mesh) and 1 s (8×8×8 k-mesh) on 4 vCPUs (AMD EPYC).", "Together these used 79 vCPU-minutes.", "Its runs, timed or not, include those on the perfect crystal."]}}